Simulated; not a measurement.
{"material": "amorphous Si₂N₂O", "defect": "Ta in place of Si", "method": "These results are calculated by density functional theory, in the hybrid HSE06 unless a key names another functional. The film is modelled by 6 periodic cells, with no surface, which were chosen from 32 for a low energy, a wide gap and few dangling bonds. First the learned potential PET-MAD-S 1.6 quenched 1 from the melt at about 60 K/ps, with springs to keep hot anions from pairing; learned NEP potentials quenched 5 from the melt at about 4 K/ps and a chosen density, with springs against gas molecules, and the learned PET-MAD-S 1.6 annealed those. r²SCAN then aged each by keeping whichever of over 100 local disturbances lowered it, and r²SCAN+rVV10 relaxed it to zero stress. Plain r²SCAN then relaxed its atoms once more. Each site is a random Si atom of a cell. The film only relaxes about the defect, and isn't melted or annealed with it, so an impurity that was there during growth may be bonded otherwise. Our plane-wave PAW DFT code relaxed each charge at fixed volume and spin, first in r²SCAN (500 eV) from distorted starts and from the neighbouring charges' structures, and then in HSE06 (450 eV) from the best of those, at the k-point (¼, ¼, ¼), with Γ too for the band edges. Spin–orbit coupling and zero-point motion are left out. Charged cells have Kumagai and Oba's correction, and vertical levels that of Gake et al., both in our own code, with the film's dielectric constants from perturbation theory in r²SCAN, at Γ in one to three of its cells.", "known_error": "In our tests, mostly on vacancies, H and main-group guests in oxides and nitrides, a site's thermodynamic level in HSE06 moved by 0.05 eV in VASP at the same structures (root mean square), by 0.2 in a cell four times as large, and by 0.2 with 60% more starts, which moved a mean of six sites by 0.1. Most hardly moved, and a few by 1 eV or more. Those starts moved HSE06's vertical levels by 0.4 eV, and formation energies in both HSE06 and r²SCAN by 0.2, apart from two sites in Si₃N₄. Where we compared them, HSE06's gaps of such cells lay from about 1.5 eV under measured ones (SiO₂ and AlN) to about 1 over (Nb₂O₅), so whether a level near an edge is in a real film's gap isn't settled.", "check_against_measurements": "We found no measured level of an identified defect in an amorphous nitride. In HSE06, eleven vertical levels in amorphous oxides were 0.9 eV from measured absorption, photoemission and detrapping energies (root mean square), which misses our bar of 0.6, though an absorption also has the attraction that these leave out. The error in a change was 1.2 eV, against 2.1 for predicting none. HSE06's thermodynamic levels in two silicate glasses failed against redox potentials in melts: under 80% of pairs were in order, and changes were worse than predicting none. A melt compensates each charge and these cells don't, and the errors follow the defect's charge, by about 1 eV for each unit.", "definitions": "A level is the Fermi level at which two relaxed charges are equal in energy, whatever barrier lies between them. A vertical level keeps the atoms of its first charge, and has no attraction between electron and hole. Each method's edges are its own highest filled and lowest empty levels of the same cell with nothing added. They can be tail states, and they and the film's own traps can lie on the miscoordinated atoms that a fast quench leaves. U is the level at which a charge gains an electron less that at which it loses one. It is given only at sites where every carrier is on or beside the defect, and the spin on the Ta changes in both steps with no bond between anions made or broken, so its mean needn't be the difference of the mean levels. A carrier counts as spread if under about half of it lies in a sphere of 15 atoms' volume. So small a cell can't hold a shallow, hydrogen-like state. A state with no unpaired electron is spin-restricted. Each method has its own state of each charge, which is the lowest that it found, except that one with a spread carrier has to be 0.7 eV lower to count, and one with a carrier trapped elsewhere 0.5 eV. Charges that weren't tried can be lower, as the film itself can trap further carriers. A bond is any contact within 0.45 Å of the covalent radii's sum that no third atom bridges at over 80°. Formation energies have the Fermi level at the method's own valence edge, and exchange atoms with bcc Ta and Si. They leave out what the glass itself gained, where undoing the defect shows a gain. If the Ta held all the change, its formal valence would be the charge plus 4. An atom's spin or share is that in its Voronoi cell.", "charges_tried": ["+1", "0", "−1"], "site": "3 of 6", "place_angstrom": [9.27, 5.8, 9.52], "bonds_of_the_Si_that_was_there_in_r2scan": "N at 1.75, N at 1.76, N at 1.78, N at 1.79 Å", "the_host_cells_atoms_by_number_of_bonds_in_r2scan": {"N": {"2": 1, "3": 42, "4": 1}, "O": {"2": 22}, "Si": {"4": 44}}, "structure_before_relaxing_made_from_the_r2scan_host": {"lattice_angstrom": [[10.882, 0.043, 0.028], [0.043, 10.531, -0.112], [0.028, -0.112, 10.928]], "positions_angstrom": {"N1": [3.54, 1.75, 7.59], "N2": [4.37, 1.35, 4.31], "N3": [6.91, 5.54, 5.62], "N4": [8.77, 7.48, 9.7], "N5": [7.25, 0.51, 3.97], "N6": [9.35, 7.92, 1.51], "N7": [2.83, 6.59, 3.69], "N8": [6.58, 8.0, 3.61], "N9": [4.87, 3.47, 5.88], "N10": [1.33, 0.74, 10.61], "N11": [2.66, 8.43, 6.0], "N12": [3.5, 10.51, 1.54], "N13": [9.22, 5.3, 0.28], "N14": [0.47, 10.29, 5.78], "N15": [8.69, 10.05, 10.65], "N16": [6.85, 6.48, 1.31], "N17": [10.92, 7.11, 3.71], "N18": [3.89, 5.09, 1.37], "N19": [2.04, 6.16, 10.32], "N20": [1.95, 9.88, 8.11], "N21": [6.34, 1.31, 6.62], "N22": [5.47, 5.63, 9.98], "N23": [1.88, 7.98, 1.6], "N24": [10.77, 5.55, 8.6], "N25": [2.93, 4.0, 3.85], "N26": [4.69, 7.68, 1.34], "N27": [8.09, 1.67, 8.77], "N28": [4.8, 7.43, 5.56], "N29": [6.72, 2.89, 4.08], "N30": [7.58, 9.65, 8.17], "N31": [2.05, 2.85, 5.73], "N32": [10.25, -0.04, 8.55], "N33": [5.35, 5.42, 3.75], "N34": [8.02, 5.11, 8.52], "N35": [9.54, 5.86, 6.01], "N36": [0.86, 2.49, 1.92], "N37": [0.3, 8.65, 10.29], "N38": [3.69, 9.12, 3.49], "N39": [1.55, 3.73, 10.6], "N40": [7.3, 3.44, 10.73], "N41": [10.88, 4.27, 4.09], "N42": [4.73, 9.72, 7.41], "N43": [5.84, 3.13, 8.7], "N44": [8.96, 3.05, 2.29], "O45": [6.29, 0.71, 10.39], "O46": [0.34, 7.77, 7.07], "O47": [1.95, 0.72, 3.89], "O48": [6.03, 8.27, 9.91], "O49": [2.86, 8.91, 10.51], "O50": [10.34, 1.63, 4.09], "O51": [3.95, 7.26, 8.25], "O52": [1.28, 5.48, 6.0], "O53": [9.19, 1.22, 6.46], "O54": [0.64, 2.01, 7.7], "O55": [7.22, 1.41, 1.57], "O56": [8.78, 5.78, 3.1], "O57": [8.95, 8.87, 4.18], "O58": [8.04, 3.49, 6.53], "O59": [10.03, 2.57, 10.71], "O60": [1.28, 5.42, 1.89], "O61": [6.84, 9.31, 5.75], "O62": [6.55, 7.17, 7.9], "O63": [6.74, 9.43, 1.44], "O64": [3.84, 0.51, 9.84], "O65": [0.08, 9.72, 2.98], "O66": [2.2, 4.15, 8.12], "Si67": [9.97, 5.73, 4.25], "Si68": [1.35, 4.88, 9.32], "Si69": [1.69, 7.78, 10.83], "Si70": [1.44, 6.79, 2.74], "Si71": [4.1, 8.18, 6.9], "Si72": [7.39, 8.16, 8.93], "Si73": [6.05, 1.45, 4.75], "Si74": [6.26, 7.97, 1.94], "Si75": [8.14, 5.13, 6.73], "Si76": [8.88, 3.58, 0.58], "Si77": [2.27, 5.05, 0.65], "Si78": [10.57, 2.9, 3.01], "Si79": [2.83, 0.15, 0.1], "Si80": [5.19, 6.1, 0.76], "Si81": [2.08, 2.7, 7.38], "Si82": [3.43, 8.73, 1.81], "Si83": [6.05, 4.27, 4.82], "Si84": [6.04, 6.73, 4.68], "Si85": [7.97, 2.02, 7.12], "Si86": [0.76, 10.09, 9.39], "Si87": [3.78, 5.25, 3.12], "Si88": [1.28, 9.05, 6.69], "Si89": [0.08, 6.16, 6.92], "Si90": [3.43, 7.88, 4.6], "Si91": [3.47, 0.17, 8.29], "Si92": [5.33, 7.04, 9.05], "Si93": [7.73, 2.02, 2.98], "Si94": [10.62, 0.82, 7.11], "Si95": [6.78, 2.12, 9.77], "Si96": [1.5, 4.24, 4.89], "Si97": [6.36, 10.09, 7.05], "Si98": [6.67, 4.49, 9.46], "Si99": [7.17, 0.12, 0.64], "Si100": [3.39, 0.25, 3.37], "Si101": [0.43, 0.3, 4.22], "Si102": [3.54, 2.79, 4.89], "Si103": [10.03, 8.44, 3.06], "Si104": [8.55, 6.32, 1.54], "Si105": [0.7, 2.42, 0.31], "Si106": [5.05, 2.54, 7.3], "Si107": [8.68, 0.1, 9.11], "Si108": [9.56, 8.53, 10.86], "Si109": [7.42, 9.37, 4.25], "Ta110": [9.27, 5.8, 9.52]}}, "gap_in_hse06_ev": 4.23, "gap_in_r2scan_ev": 3.28, "levels": [{"charges": "+1/0", "above_valence_edge_in_hse06_ev": 1.98, "below_conduction_edge_in_hse06_ev": 2.25, "above_valence_edge_in_r2scan_ev": 1.4}, {"charges": "0/−1", "above_valence_edge_in_hse06_ev": 2.97, "below_conduction_edge_in_hse06_ev": 1.27, "above_valence_edge_in_r2scan_ev": 2.32}], "vertical_levels": [{"from_charge": "+1", "to_charge": "0", "above_valence_edge_in_hse06_ev": 2.81, "below_conduction_edge_in_hse06_ev": 1.42}, {"from_charge": "0", "to_charge": "+1", "above_valence_edge_in_hse06_ev": 1.12, "below_conduction_edge_in_hse06_ev": 3.11}, {"from_charge": "0", "to_charge": "−1", "above_valence_edge_in_hse06_ev": 3.83, "below_conduction_edge_in_hse06_ev": 0.4}, {"from_charge": "−1", "to_charge": "0", "above_valence_edge_in_hse06_ev": 1.41, "below_conduction_edge_in_hse06_ev": 2.82}], "u_by_charge_in_hse06_ev": {"0": 0.99}, "states_in_hse06": [{"charge": "+1", "unpaired_electrons": 0, "lowest_of_the_charges_tried_at_fermi_levels": "below 1.98 eV", "formation_energy_in_r2scan_ev": 0.25, "correction_included_in_hse06_ev": 0.46, "bonds_of_the_added_Ta": "N at 1.90, N at 1.94, N at 1.96, N at 1.96 Å", "unpaired_electrons_tried_in_either_method": [0], "starts": {"HSE06": 1, "r²SCAN": 6}, "largest_force_ev_per_angstrom": 0.016, "relaxed_positions_of_atoms_that_moved_over_0.15_angstrom": {"N13": [9.21, 5.26, 0.5], "N24": [10.97, 5.52, 8.49], "O66": [2.36, 4.11, 8.09], "Si68": [1.53, 4.87, 9.26]}}, {"charge": "0", "unpaired_electrons": 1, "carriers": "on or beside the defect", "lowest_of_the_charges_tried_at_fermi_levels": "above 1.98 eV and below 2.97 eV", "formation_energy_in_r2scan_ev": 1.65, "bonds_of_the_added_Ta": "N at 1.97, N at 1.99, N at 2.02, N at 2.03 Å", "atoms_with_most_spin": [{"atom": "Ta110", "spin": 0.69}], "unpaired_electrons_tried_in_either_method": [1], "starts": {"HSE06": 1, "r²SCAN": 8}, "largest_force_ev_per_angstrom": 0.016, "relaxed_positions_of_atoms_that_moved_over_0.15_angstrom": {"N4": [8.62, 7.61, 9.82], "N13": [9.28, 5.27, 0.6], "N24": [10.98, 5.4, 8.44], "O48": [5.89, 8.31, 9.91], "O55": [7.07, 1.47, 1.62], "O56": [8.7, 5.82, 3.25], "O66": [2.41, 4.09, 8.1], "Si68": [1.52, 4.84, 9.24], "Si72": [7.27, 8.24, 9.0], "Si104": [8.51, 6.35, 1.69]}}, {"charge": "−1", "unpaired_electrons": 0, "carriers": "on or beside the defect", "lowest_of_the_charges_tried_at_fermi_levels": "above 2.97 eV", "formation_energy_in_r2scan_ev": 3.98, "correction_included_in_hse06_ev": 0.07, "bonds_of_the_added_Ta": "N at 1.94, N at 2.00, N at 2.02, N at 2.15 Å", "other_minima": [{"uncorrected_energy_over_this_in_hse06_ev": 0.08, "unpaired_electrons": 2}], "unpaired_electrons_tried_in_either_method": [0, 2], "starts": {"HSE06": 2, "r²SCAN": 15}, "largest_force_ev_per_angstrom": 0.05, "relaxed_positions_of_atoms_that_moved_over_0.15_angstrom": {"N4": [8.6, 7.68, 9.82], "N13": [9.3, 5.24, 0.65], "N15": [8.69, 10.21, 10.73], "N24": [10.87, 5.37, 8.44], "N34": [8.0, 5.19, 8.25], "N44": [8.96, 2.92, 2.36], "O48": [5.86, 8.32, 9.91], "O55": [7.01, 1.46, 1.65], "O56": [8.71, 5.83, 3.25], "O58": [8.09, 3.46, 6.39], "Si72": [7.24, 8.28, 8.99], "Si75": [8.19, 5.11, 6.57], "Si98": [6.98, 4.72, 9.6], "Si104": [8.51, 6.33, 1.7], "Si108": [9.49, 8.66, 10.96], "Ta110": [9.2, 5.85, 9.7]}}]}